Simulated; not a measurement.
{"material": "amorphous Zn₅₈Ga₂₂W₂₀ oxide", "nominal_atomic_percent": {"Ga": 8.76, "O": 60.16, "W": 7.97, "Zn": 23.11}, "how_its_cells_were_made": "The learned potential PET-MAD-S 1.6 cooled 6 melts of about 100 atoms (starting temperature 3100 to 4300 K) at 69 to 95 K/ps, with its pressure corrected to DFT's, to 45% of their starting temperature, and then to 300 K in a few ps. VASP, in r²SCAN+rVV10 without spin, then relaxed each glass's atoms and volume at 0 K. Springs kept the hot anions from pairing. So fast a quench leaves more disorder than a real glass has, and the composition may really crystallise or unmix.", "cells": 6, "density": {"method": "The volume that VASP's r²SCAN+rVV10 gave after the learned potential's quench.", "known_error": "It was 4% from the measured density (root mean square) in 45 oxide glasses and dense films.", "g_per_cm3": 5.75}, "thermal_conductivity": {"method": "Calculated by the harmonic theory of Allen and Feldman, in r²SCAN+rVV10 without spin, by our plane-wave PAW DFT code. That relaxed each cell's atoms again at its volume, to 0.003 eV/Å, and found its force constants by perturbation theory, at 500 eV and Γ. They were interpolated to 4×4×4 wavevectors, with the long-ranged forces of the Born charges. A mode's diffusivity sums its couplings to the others by the heat flux, and we gave that sum's delta function a Gaussian's standard deviation of 0.92 to 1 meV, which is four spacings of the lower half of the modes. The modes have Bose–Einstein statistics, and the structure is frozen at every temperature. Anharmonicity, the long free paths of sound waves, any electrons' heat and a film's interfaces are left out.", "known_error": "It usually reads low, and it failed its check on films. For about 55 bulk oxide glasses at room temperature, it gave a median 0.8 of the measured value, and 0.65 to 1.1 for eight in ten. About a quarter of those were measured as diffusivities, which we multiplied by our own heat capacities. For 19 oxide and nitride films the median was 0.8 too, but that range was 0.5 to 1.6, and it predicted the changes between one laboratory's films no better than assuming none. In–Zn and In–Ga–Zn oxides read 0.45 to 0.75, and no oxide of Hf or Zr could be checked. Other temperatures are nearly unchecked, and the cold values can be much lower still, as Si₃N₄'s was at 100 K.", "numerical_tests": "In tests on three to fourteen oxide cells each, other k-points, a higher cutoff or HSE06 moved the value at 300 K by under 2%. Twice the atoms moved Al₂O₃'s by 2%, and SiO₂'s by −1 ± 8%. VASP's force constants, with our own sum, agreed within 3% in two cells.", "cautions": ["Some of these results are doubtful; see the notes after them."], "at_300_k_w_per_m_k": 0.607, "its_standard_error_over_the_cells": 0.02, "by_cell_at_300_k_w_per_m_k": {"1": 0.651, "2": 0.651, "3": 0.622, "4": 0.555, "5": 0.634, "6": 0.531}, "thermal_diffusivity_at_300_k_mm2_per_s": 0.252, "by_temperature_w_per_m_k": {"100 K": 0.372, "150 K": 0.47, "200 K": 0.534, "250 K": 0.577, "300 K": 0.607, "400 K": 0.646, "500 K": 0.667, "600 K": 0.68}, "notes_on_the_results": {"cautions": ["In cell 1, some interpolated modes away from Γ are imaginary, and are left out."]}}, "minimum_thermal_conductivity": {"method": "Cahill and Pohl's formula, for comparison, with the speeds of sound from Voigt's averages of VASP's r²SCAN+rVV10 elastic constants. For those a learned potential proposed how the ions follow a strain.", "known_error": "For about 75 oxides and nitrides, the value at 300 K was a median 1.0 times the measured one, and 0.7 to 1.6 for eight in ten. Such cells' Young's moduli average about a fifth under the measured ones, so the speeds are probably a tenth low.", "longitudinal_and_transverse_speeds_km_per_s": [3.95, 2.11], "at_300_k_w_per_m_k": 0.76, "at_high_temperature_w_per_m_k": 0.82}, "thermodynamics": {"method": "Our harmonic sums over the same r²SCAN+rVV10 modes of our DFT code, at constant volume.", "known_error": "They weren't checked against measurements. They leave out anharmonicity, expansion, the glass transition and the configurational entropy.", "heat_capacity_j_per_g_k": {"100 K": 0.202, "150 K": 0.281, "200 K": 0.341, "250 K": 0.385, "300 K": 0.418, "400 K": 0.462, "500 K": 0.488, "600 K": 0.504}, "vibrational_entropy_at_300_k_j_per_k_and_mole_of_atoms": 22.6, "zero_point_energy_mev_per_atom": 66.0}, "vibrations": {"method": "Our sums over the same harmonic r²SCAN+rVV10 modes and Allen–Feldman diffusivities of our DFT code, with the cells pooled. A participation ratio is 1 where all atoms share a mode's energy equally.", "known_error": "They weren't checked against measurements. In four cells of various glasses, VASP's wavenumbers agreed within about 5 cm⁻¹ (root mean square). So small a cell describes the lowest band poorly, and overstates a localised mode's participation ratio.", "columns": ["per cent of the modes", "their mean diffusivity in mm²/s", "per cent of the conductivity at 300 K", "their mean participation ratio at Γ", "per cent of the infrared intensity at Γ, by the Born charges of every cell"], "by_wavenumber_per_cm": {"0 to 100": [13.8, 0.406, 28.8, 0.28, 1.3], "100 to 200": [21.6, 0.309, 33.2, 0.37, 5.3], "200 to 300": [15.5, 0.236, 16.8, 0.37, 8.8], "300 to 400": [12.3, 0.168, 8.6, 0.28, 12.6], "400 to 500": [9.8, 0.131, 4.6, 0.17, 15.0], "500 to 600": [8.2, 0.14, 3.4, 0.12, 15.8], "600 to 700": [6.7, 0.136, 2.3, 0.1, 13.6], "700 to 800": [5.0, 0.119, 1.2, 0.09, 11.8], "800 to 900": [4.2, 0.153, 1.0, 0.09, 12.4], "900 to 1000": [2.6, 0.046, 0.2, 0.05, 3.1], "1000 to 1100": [0.3, 0.005, 0.0, 0.02, 0.2]}}, "dielectric_response": {"method": "Perturbation theory in r²SCAN+rVV10 by our DFT code, on a shifted 2×2×2 mesh, with the ions' part from the harmonic modes at Γ. One soft mode can dominate that part in a cell, so these are medians over every cell.", "known_error": "These weren't themselves checked against measurements. In 356 oxide cells both constants were a median 2% above those of a method in VASP, whose static constant erred by about 25% against measured oxides. That one was 1.6 to 1.8 times too high for five of nine films with much La or Zr, and only 0.4 to 0.6 of the four highest measured constants, those of Nb₂O₅, SrTa₂O₆, LaLuO₃ and a bismuth borate.", "electronic_dielectric_constant": 3.75, "static_dielectric_constant": 12.3, "mean_born_charges_e": {"Ga": 2.94, "O": -1.93, "W": 4.96, "Zn": 2.19}}, "run_times": ["r²SCAN+rVV10 relaxation, perturbation theory with a field and Allen–Feldman sums in our DFT code, 6 runs (98 to 105 atoms): 544 to 665 s each on 16 vCPUs (AMD EPYC)."]}